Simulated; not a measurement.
{"material": "amorphous Hf₅₅Nb₄₅ oxide", "family": "amorphous high-κ oxides", "design": {"base": "Hf", "second": "Nb", "second_percent": 45, "third": null, "third_percent": 0, "fourth": null, "fourth_percent": 0, "nitrogen": 0}, "nominal_atomic_percent": {"Hf": 17.05, "Nb": 13.95, "O": 68.99}, "method": "One cell of this glass, which learned potentials quenched from the melt and DFT then relaxed. One cell's values scatter about the glass's. Springs kept the hot anions from pairing. So fast a quench leaves more disorder than a real glass has, and the composition may really crystallise or unmix. VASP then calculated the cells in r²SCAN+rVV10 at one k-point, without spin. A cell counts as relaxed if no force is over 0.15 eV/Å. A learned potential proposes how the ions follow a strain or a field, and directions in which it slides are pinned. That can leave one cell's modulus a fifth too high. The moduli are Voigt's averages, an upper bound. Neighbours are counted within 1.32 times the cation's usual distance to its three nearest anions, and their means are over the cations. The mean bond length averages each kind of bond's median. The formation energy is from the elements' crystals and molecules, whose runs had their own cutoff and k-meshes, with no correction. The electrons' responses are plain r²SCAN's. The spectrum is of independent electrons on a finer mesh, with the empty bands raised by HSE06's shift. Tauc's line is fitted where α is 30,000 to 200,000 per cm, and no gap is given where it ends well below the cells' lowest transitions. The index is at 633 nm, from ε∞ in a finite field, with that spectrum's dispersion.", "check_against_measurements": {"summary": "Against measurements on dense films and bulk glasses of oxides and oxynitrides, this method's mean error, and its root-mean-square error in a change, were: density 1% low and 5% (45 cases); Young's modulus 18% low and 21% (29 cases); index 1% high and 3% (34 cases); dielectric constant κ 3% low and 37% (76 cases); Tauc gap 13% low and 23% (31 cases, and 1 with no value). Over amorphous materials of all sorts, they were 1% high and 2% for 50 bond lengths, and 1% high and 13% for 53 coordination numbers. No formation energy or thermal conductivity was compared.", "properties": {"density": {"bar": "met", "least_change_taken_as_resolved": "12%"}, "Young's modulus": {"bar": "missed, with an error in a change of 21% (23% among films), against a bar of 11% and 64% for predicting no change", "least_change_taken_as_resolved": "26%"}, "refractive index": {"bar": "missed, with an error in a change of 4.1% among films, against a bar of 3.5% and 19% for predicting no change", "least_change_taken_as_resolved": "7%"}, "dielectric constant κ": {"bar": "missed, with an error in a change of 37% (45% among films), against a bar of 15% and 90% for predicting no change", "least_change_taken_as_resolved": "57%"}, "Tauc gap": {"bar": "missed, with an error in a change of 23%, against a bar of 9% and 39% for predicting no change", "least_change_taken_as_resolved": "26%"}, "mean bond length": {"bar": "missed, with an error in a change of 2.7% among films, against a bar of 2% and 22% for predicting no change", "least_change_taken_as_resolved": "4%"}, "mean coordination number": {"bar": "missed, with an error in a change of 13% (15% among films), against a bar of 10% and 69% for predicting no change", "least_change_taken_as_resolved": "17%"}}}, "atoms_in_the_cell": {"Hf": 17, "Nb": 14, "O": 69}, "density_g_per_cm3": 6.964, "youngs_modulus_gpa": 112.01, "mean_coordination": 6.097, "mean_bond_length_angstrom": 2.059, "formation_energy_ev_per_atom": -3.297, "static_dielectric_constant": 19.664, "refractive_index": 2.135, "tauc_gap_ev": 4.141, "bulk_modulus_gpa": 93.461, "shear_modulus_gpa": 43.072, "electronic_dielectric_constant": 4.373, "hse06_gap_between_levels_at_gamma_ev": 4.153, "failures": [], "structure_from_the_learned_potential": {"cubic_cell_side_angstrom": 10.934, "positions_angstrom": {"Hf": [[1.693, 1.858, 7.973], [9.874, 4.332, 5.526], [7.849, 6.523, 0.389], [7.228, 2.875, 0.071], [2.192, 5.55, 6.978], [9.745, 3.644, 2.396], [8.165, 9.883, 7.514], [5.174, 7.452, 2.961], [10.22, 1.656, 10.706], [3.988, 1.383, 0.266], [5.261, 5.36, 5.477], [2.233, 5.221, 3.888], [7.384, 3.013, 7.352], [0.886, 0.337, 2.271], [9.537, 9.549, 10.683], [8.35, 6.613, 3.681], [9.972, 4.484, 9.329]], "Nb": [[4.305, 6.934, 10.307], [0.157, 6.599, 1.796], [5.87, 9.481, 9.716], [1.24, 6.955, 9.575], [0.304, 9.38, 7.662], [3.094, 1.795, 4.525], [3.946, 3.838, 9.507], [6.37, 2.307, 3.276], [9.617, 1.24, 5.501], [8.249, 6.626, 7.454], [5.395, 0.2, 6.313], [7.578, 10.012, 3.132], [10.632, 9.12, 4.314], [3.068, 8.315, 5.788]], "O": [[2.63, 3.716, 8.075], [8.991, 6.306, 5.708], [10.257, 2.644, 4.178], [3.892, 10.015, 6.462], [9.196, 5.69, 1.807], [2.856, 1.771, 6.324], [4.083, 6.912, 6.562], [10.133, 0.036, 3.829], [3.251, 3.562, 0.183], [5.698, 1.966, 6.954], [9.868, 10.463, 8.722], [5.426, 2.103, 1.67], [8.397, 2.836, 5.645], [2.623, 0.675, 1.414], [8.362, 9.972, 1.503], [2.933, 5.954, 9.055], [8.304, 0.97, 7.063], [9.74, 7.819, 0.738], [3.061, 1.561, 9.434], [2.452, 7.624, 10.789], [0.033, 1.802, 6.555], [5.137, 5.323, 9.642], [6.648, 4.934, 6.939], [1.453, 10.737, 7.958], [1.654, 7.809, 7.698], [9.516, 3.571, 0.254], [7.021, 4.803, 0.454], [5.877, 9.471, 2.882], [1.922, 0.517, 4.025], [4.923, 1.111, 4.432], [7.814, 2.85, 2.156], [1.945, 6.757, 5.238], [6.959, 7.875, 7.44], [5.214, 10.699, 10.916], [8.589, 8.751, 4.166], [5.921, 3.736, 4.306], [5.453, 2.63, 9.931], [1.86, 6.732, 2.403], [4.469, 6.821, 1.201], [8.649, 6.162, 9.367], [6.426, 6.751, 4.507], [6.794, 10.142, 5.712], [7.552, 0.873, 3.838], [0.054, 10.787, 0.376], [4.336, 8.55, 9.196], [4.174, 5.843, 3.679], [2.714, 3.245, 3.479], [0.911, 4.578, 5.603], [6.129, 10.52, 8.126], [3.805, 8.491, 4.167], [0.512, 5.512, 8.295], [8.083, 3.243, 9.197], [0.457, 4.819, 2.695], [10.375, 7.246, 3.58], [7.837, 9.353, 9.579], [8.734, 4.674, 3.909], [10.864, 2.018, 1.677], [6.236, 7.678, 10.522], [1.097, 9.126, 5.647], [0.152, 2.671, 9.171], [9.462, 8.126, 7.509], [8.38, 1.108, 10.778], [9.873, 10.143, 6.14], [3.464, 4.535, 5.735], [0.271, 5.794, 10.817], [0.679, 9.285, 2.755], [9.214, 4.464, 7.429], [7.118, 7.253, 2.153], [0.142, 8.53, 9.533]]}}, "structure_relaxed_by_dft": {"cubic_cell_side_angstrom": 10.905, "positions_angstrom": {"Hf": [[1.687, 1.848, 7.943], [9.848, 4.318, 5.512], [7.83, 6.514, 0.39], [7.206, 2.857, 0.082], [2.178, 5.535, 6.956], [9.739, 3.637, 2.373], [8.141, 9.851, 7.486], [5.16, 7.439, 2.958], [10.206, 1.655, 10.677], [3.997, 1.384, 0.268], [5.246, 5.359, 5.467], [2.226, 5.21, 3.866], [7.376, 2.988, 7.341], [0.888, 0.314, 2.248], [9.481, 9.555, 10.671], [8.324, 6.59, 3.675], [9.953, 4.466, 9.306]], "Nb": [[4.305, 6.897, 10.28], [0.158, 6.606, 1.788], [5.842, 9.449, 9.66], [1.23, 6.945, 9.544], [0.289, 9.356, 7.651], [3.075, 1.785, 4.497], [3.904, 3.821, 9.478], [6.368, 2.318, 3.269], [9.582, 1.246, 5.464], [8.188, 6.586, 7.439], [5.406, 0.21, 6.272], [7.562, 9.984, 3.18], [10.605, 9.076, 4.308], [3.063, 8.301, 5.785]], "O": [[2.592, 3.704, 8.04], [8.954, 6.264, 5.7], [10.243, 2.63, 4.162], [3.893, 10.018, 6.419], [9.18, 5.688, 1.799], [2.85, 1.765, 6.299], [4.084, 6.9, 6.555], [10.072, 0.014, 3.804], [3.217, 3.562, 0.192], [5.674, 1.981, 6.919], [9.825, 10.449, 8.696], [5.433, 2.11, 1.648], [8.358, 2.835, 5.608], [2.639, 0.689, 1.441], [8.343, 9.952, 1.543], [2.922, 5.903, 9.052], [8.267, 0.979, 7.047], [9.699, 7.817, 0.745], [3.061, 1.581, 9.405], [2.444, 7.633, 10.74], [0.02, 1.817, 6.534], [5.137, 5.29, 9.623], [6.654, 4.941, 6.933], [1.453, 10.701, 7.961], [1.654, 7.783, 7.687], [9.512, 3.563, 0.254], [7.018, 4.783, 0.461], [5.86, 9.462, 2.893], [1.873, 0.514, 4.032], [4.91, 1.116, 4.394], [7.817, 2.835, 2.149], [1.951, 6.743, 5.223], [6.918, 7.86, 7.454], [5.188, 10.662, 10.873], [8.573, 8.7, 4.191], [5.925, 3.741, 4.304], [5.437, 2.622, 9.903], [1.87, 6.729, 2.385], [4.459, 6.771, 1.2], [8.615, 6.134, 9.343], [6.409, 6.756, 4.507], [6.804, 10.098, 5.666], [7.541, 0.894, 3.853], [0.074, 10.756, 0.359], [4.324, 8.5, 9.137], [4.173, 5.825, 3.677], [2.707, 3.241, 3.453], [0.912, 4.577, 5.567], [6.108, 10.494, 8.077], [3.776, 8.474, 4.149], [0.501, 5.502, 8.265], [8.074, 3.225, 9.187], [0.468, 4.819, 2.678], [10.356, 7.204, 3.598], [7.808, 9.318, 9.547], [8.725, 4.653, 3.887], [10.843, 2.001, 1.683], [6.211, 7.658, 10.497], [1.095, 9.1, 5.647], [0.158, 2.666, 9.137], [9.432, 8.092, 7.464], [8.372, 1.078, 10.765], [9.85, 10.13, 6.128], [3.464, 4.514, 5.732], [0.268, 5.782, 10.79], [0.669, 9.23, 2.735], [9.2, 4.421, 7.414], [7.098, 7.24, 2.15], [0.105, 8.504, 9.509]]}}, "run_times": ["melt and quench on the learned potential PET-MAD-S 1.6, 6 runs (100 atoms): 3,947 to 4,728 s each on 4 vCPUs (Intel Xeon).", "r²SCAN+rVV10 relaxation in VASP, 6 runs (100 atoms): 287 to 508 s each on 16 vCPUs (AMD EPYC, Intel Xeon).", "r²SCAN response to a field in VASP, 4 runs (100 atoms): 1,247 to 2,788 s each on 16 vCPUs (AMD EPYC, Intel Xeon).", "r²SCAN+rVV10 force constants in VASP, 4 runs (100 atoms): 535 to 1,155 s each on 16 vCPUs (AMD EPYC, Intel Xeon).", "r²SCAN+rVV10 elastic constants in VASP, 6 runs (100 atoms): 1,023 to 1,636 s each on 16 vCPUs (AMD EPYC, Intel Xeon).", "HSE06 levels in VASP, 4 runs (100 atoms): 189 to 451 s each on 16 vCPUs (AMD EPYC, Intel Xeon).", "r²SCAN optical spectrum in VASP, 4 runs (100 atoms): 554 to 690 s each on 16 vCPUs (Intel Xeon).", "r²SCAN response to a field in VASP (again, by damped steps, as the Born charges had missed their sum rule) (100 atoms): 7,608 s on 16 vCPUs (AMD EPYC)."]}